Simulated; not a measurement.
{"formula": "Y5Sb4Te", "space_group": "Immm", "property": "Mössbauer parameters", "of": {"nucleus": "121Sb"}, "method": {"name": "r²SCAN+rVV10", "program": "dft", "known_error": "In our tests its isomer shifts missed 16 measured ones by 0.5 mm/s on average, and its quadrupole couplings missed 83 measured ones of various elements, three of them Sb's, by 10% in the median."}, "notes": ["The parameters are for atoms at rest. Velocities are for the γ ray of 37.13 keV. The coupling is eQVzz, for the ground level's tabulated quadrupole moment Q of −543 mb (Stone, IAEA, INDC(NDS)-0833, 2021). A site's number counts its element's sites in the structure's order.", "The isomer shift is against InSb, from the density at the nucleus by a straight line that is fitted to the measured shifts of 16 sites. In our tests that line put InSb itself at +0.47 mm/s, and not at zero. How well it ranks similar crystals hasn't been tested.", "Spin–orbit coupling is left out, which can move the gradients at and beside Sb and Te. In our tests it moved some heavy elements' by next to nothing, and Bi's in Bi₂Se₃ by over half."], "caution": "Some of these results are doubtful; see the notes after them.", "structure": {"cell": {"a": 4.369, "b": 6.173, "c": 21.838}, "sites": [["Y", "2a", 0, 0, 0], ["Y", "4i", 0, 0, 0.1994], ["Y", "4i", 0, 0, 0.3955], ["Sb", "4j", 0.5, 0, 0.0989], ["Sb", "4j", 0.5, 0, 0.2993], ["Te", "2d", 0.5, 0, 0.5]], "relaxed_in": "r²SCAN+rVV10", "starting_structure": "a calculated one from the Alexandria database"}, "values": {"sites": {"Sb1": {"isomer_shift_mm_per_s": 1.59, "quadrupole_coupling_mm_per_s": -0.35, "Vzz_1e21_V_per_m2": 0.79, "asymmetry": 0.61, "Vzz_axis": "along b (towards a neighbouring Y)"}, "Sb2": {"isomer_shift_mm_per_s": 1.57, "quadrupole_coupling_mm_per_s": -0.58, "Vzz_1e21_V_per_m2": 1.33, "asymmetry": 0.73, "Vzz_axis": "along b (towards a neighbouring Y)"}}, "mean_isomer_shift_mm_per_s": 1.58}, "ground_state": {"method": "r²SCAN+rVV10", "program": "dft", "energy_above_hull_meV_per_atom": 3, "magnetic_order": "none"}, "notes_on_the_results": {"notes": ["At Sb1, a coarser mesh of k-points changes the quadrupole coupling by 0.03 mm/s.", "By Löwdin's projections, Sb1's valence shell holds 1.53 s and 4.04 p electrons, of which the p orbital along the axis of Vzz holds 1.35 electrons, and the two across it 1.34 each on average; Sb2's valence shell holds 1.52 s and 4.01 p electrons, of which the p orbital along the axis of Vzz holds 1.33 electrons, and the two across it 1.34 each on average. These counts move charge from anions to cations, so they compare only between sites with like neighbours, and to about 0.03 electron. In our tests an imbalance of under 0.2 electron followed the gradient poorly. In a few test crystals an s electron was worth about −19 mm/s of shift, and a p electron +1."]}, "run_times": {"this_property": ["r²SCAN+rVV10 single point with electric field gradients, 2 runs (10 atoms): 16 s (675 k-points) and 32 s (1,620 k-points) on 16 vCPUs (AMD EPYC).", "r²SCAN+rVV10 single point (10 atoms, 336 k-points): 17 s on 16 vCPUs (AMD EPYC).", "Together these used 17 vCPU-minutes."]}}